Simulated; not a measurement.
{"formula": "LaY2TaO7", "space_group": "Cmcm", "property": "refractive index and optical absorption", "method": {"name": "r²SCAN by independent particles, moved to HSE06's gap, without excitons, local fields, phonons or spin–orbit coupling", "program": "dft", "known_error": "In our tests on 54 crystals with direct gaps over 1.2 eV, it missed the refractive index measured below the gap by 3% on average, while Abbe numbers were about a quarter too high, and absorption near the edge was often only half the measured."}, "notes": ["r²SCAN misplaces the f levels of La, so the transitions from or to them are unreliable.", "The onsets share the error of HSE06's gap. In our tests on 35 oxides of early transition metals to which it gave over 4 eV, HSE06's gap was always wider than the measured one, mostly an edge of absorption, by 1.0 eV on average.", "The remaining notes are on the crystal's structure and ground state.", "In a wide-gap oxide of Ti, V, Nb, Ta, Mo or W, the gap in r²SCAN is typically 0 to 15% below the measured edge of absorption, by our tests."], "caution": "Some of these results are doubtful; see the notes after them.", "values": {"refractive_index_at_long_wavelengths": 2.0, "electronic_permittivity": 4.02, "refractive_index_at_589_nm": 2.04, "refractive_index_at_589_nm_by_polarisation": {"along a": 2.06, "along b": 2.05, "along c": 2.01}, "birefringence_at_long_wavelengths": 0.044, "birefringence_at_589_nm": 0.049, "abbe_number": 40, "onset_of_direct_absorption_at_1_per_μm_eV": 5.64, "onset_above_band_gap_eV": 0.32, "onset_of_direct_absorption_at_10_per_μm_eV": 6.03, "direct_absorption_at_589_nm_per_μm": 0, "efficiency_of_an_ideal_solar_cell_0.5_μm_thick_by_direct_absorption_percent": 0.0}, "structure": {"cell": {"a": 7.535, "b": 10.581, "c": 7.6}, "sites": [["La", "4a", 0, 0, 0], ["Y", "8g", 0.2333, 0.266, 0.25], ["Ta", "4b", 0, 0.5, 0], ["O", "4c", 0, 0.1451, 0.25], ["O", "4c", 0, 0.4384, 0.25], ["O", "4c", 0, 0.8614, 0.25], ["O", "16h", 0.1919, 0.3741, 0.5317]], "relaxed_in": "r²SCAN", "starting_structure": "a guess, made by putting other elements into another crystal's structure, and relaxing or resizing it with learned potentials"}, "ground_state": {"method": "r²SCAN", "program": "dft", "energy_above_hull_meV_per_atom": 0, "magnetic_order": "none"}, "notes_on_the_results": {"notes": ["Every transition is moved up by 1.11 eV, which makes the least direct gap 5.56 eV, as in HSE06. The band gap in HSE06 is 5.31 eV, and without phonons nothing is absorbed between the two.", "The transition across r²SCAN's least direct gap, at Γ, is forbidden or nearly so: its Kane energy 2|p|²/m is under 0.01 eV. The first transition at that point whose mean Kane energy is 1 eV or more lies 0.54 eV higher.", "Some polarisation reaches 1 per μm at 5.60 eV, and at 5.77 eV all of them do, a spread of 0.17 eV. By axis, it is first reached at 5.71 eV along a, 5.77 eV along b and 5.60 eV along c.", "Up to 13 eV, the mean ε₂, smoothed, has peaks of 5.0 at 6.9 eV, 5.6 at 9.9 eV and 5.6 at 11.0 eV.", "Spin–orbit coupling, which is left out, narrows the least direct gap by 0.12 eV, and may move the onsets by as much."]}, "run_times": {"this_property": ["HSE06 single point with band energies (22 atoms, 3×3×3 k-mesh, bands at 7 k-points): 29 s on 16 vCPUs (AMD EPYC).", "r²SCAN single point with independent-particle optics, 2 runs (22 atoms, 60 k-points): 31 s (1 k-point for the optics, 92 empty bands) and 14 min (120 empty bands) on 4 vCPUs (AMD EPYC).", "Together these used 64 vCPU-minutes."]}}